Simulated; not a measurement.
{"formula": "Mg7Rh", "space_group": "R-3m", "property": "relaxed structure and formation energy", "method": {"name": "r²SCAN", "program": "dft", "known_error": "On alloys and other crystals with few anions or none in our tests, it missed measured formation enthalpies by 0.05 eV per atom and volumes by 1.5% on average. Its competing phases and elements may have used any of our builds. Put on one zero, their energies agreed within 0.13 meV per atom in nine of ten, but about one magnetic run in fifty ended in another state."}, "notes": ["A learned potential took the relaxation's first steps, and DFT finished it. No distortion of lower symmetry was looked for, except any that an order of spins or orbitals brings, so the crystal may be unstable against one.", "The hull is built from a list of measured and predicted phases of these elements, in the same method. Most of those were relaxed by a learned potential and then loosely by DFT, which in a few left the potential's cell as it was.", "In our tests the cohesive energies of 22 transition metals missed by 0.4 eV per atom on average, and a compound carries its elements' errors in proportion.", "The states at the Fermi level are averaged over about 0.1 eV.", "A label such as Mg1 counts that element's sites, in the structure's order.", "The formation energy is relative to hcp Mg and fcc Rh.", "Our list of phases has no other structure of this formula, so none was compared."], "structure": {"cell": {"a": 4.787, "c": 23.647}, "sites": [["Mg", "3a", 0, 0, 0], ["Mg", "6c", 0, 0, 0.1315], ["Mg", "6c", 0, 0, 0.2494], ["Mg", "6c", 0, 0, 0.3844], ["Rh", "3b", 0, 0, 0.5]], "relaxed_in": "r²SCAN", "before_relaxation": {"source": "a calculated one from the Alexandria database", "space_group": "R-3m", "cell": {"a": 4.802, "c": 23.888}, "sites": [["Mg", "3a", 0, 0, 0], ["Mg", "6c", 0, 0, 0.1317], ["Mg", "6c", 0, 0, 0.2492], ["Mg", "6c", 0, 0, 0.3844], ["Rh", "3b", 0, 0, 0.5]]}}, "values": {"formation_energy_eV_per_atom": -0.118, "energy_above_hull_meV_per_atom": 90, "cohesive_energy_eV_per_atom": 2.29, "band_gap_eV": 0.0, "states_at_fermi_level_per_eV_per_atom": 0.37, "unenhanced_sommerfeld_coefficient_mJ_per_K2_per_mol_of_atoms": 0.87, "density_g_per_cm3": 2.9, "volume_Å3_per_atom": 19.55, "magnetic_order": "none", "dimensions_of_bonding": 3, "is_polar": false, "nearest_neighbours_Å": {"Mg–Rh": 2.73, "Mg–Mg": 2.79}, "neighbours": {"Mg1": "14 Mg (6 at 3.02, 2 at 3.11 and 6 at 3.40 Å)", "Mg2": "11 Mg at 2.79 to 3.35 Å and 3 Rh at 2.89 Å", "Mg3": "11 Mg at 2.79 to 3.40 Å and 3 Rh at 3.39 Å", "Mg4": "1 Rh at 2.73 Å and 10 Mg at 2.87 to 3.35 Å", "Rh": "8 Mg (2 at 2.73 and 6 at 2.89 Å) [cube]"}, "lowest_mixture_of_other_formulas": [{"formula": "Mg44Rh7", "space_group": "F-43m", "share_of_atoms": 0.911, "formation_energy_eV_per_atom": -0.228, "structure_is_from": "the Materials Project"}, {"formula": "Mg", "share_of_atoms": 0.089}], "energy_above_that_mixture_meV_per_atom": 90}, "notes_on_the_results": {"notes": ["No lower state came from starting with parallel or opposed spins."]}, "run_times": {"relaxation_and_ground_state": ["The learned potential PET-MAD, first guess at the structure, which DFT may not use (8 atoms): 11 s on 4 vCPUs (Intel Xeon).", "r²SCAN single point, 7 runs: from 6 s (8 atoms, 256 k-points, light settings) to 14 s (16 atoms, 121 k-points, spin-polarised, light settings) on 4 vCPUs (Intel Xeon), summing to 70 s.", "r²SCAN single point, 2 runs (16 atoms, 128 k-points, spin-polarised, light settings): 8 to 15 s each on 16 vCPUs.", "r²SCAN relaxation (8 atoms, 256 k-points, 4 steps): 16 s on 4 vCPUs (Intel Xeon).", "r²SCAN single point with band energies (8 atoms, 256 k-points, bands at 154 k-points): 5 s on 16 vCPUs (AMD EPYC).", "Together these used 14 vCPU-minutes."]}}